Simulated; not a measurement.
{"formula": "BaMnSe3", "space_group": "C2/c", "property": "effective masses", "method": {"name": "r²SCAN+rVV10 without spin–orbit coupling or phonons, as the bare bands' conductivity masses, averaged over each edge's carriers at 300 K", "program": "The DFT code and BoltzTraP2 26.3.1", "known_error": "Our tests don't cover masses that fail their checks, or that are from a gap under 0.1 eV."}, "notes": ["Carrier masses, by BoltzTraP2 on the DFT code's bands in r²SCAN+rVV10 without spin–orbit coupling, whose gap is 0.06 eV. They are averaged over the carriers in all of a band edge's valleys at 300 K, with one relaxation time. The figures in these notes are only a guide, and aren't given as values.", "The remaining notes are on the crystal's structure and ground state.", "r²SCAN+rVV10 can choose the wrong magnetic order, or give one to a crystal that really has none."], "caution": "Some of these results are doubtful; see the notes after them.", "values": {"electron_mass_mₑ": null, "hole_mass_mₑ": null}, "structure": {"cell": {"a": 6.941, "b": 11.936, "c": 6.115, "beta": 97.02}, "sites": [["Ba", "4e", 0, 0.3297, 0.25], ["Mn", "4a", 0, 0, 0], ["Se", "4e", 0, 0.8345, 0.25], ["Se", "8f", 0.2476, 0.0797, 0.2839]], "relaxed_in": "r²SCAN+rVV10", "starting_structure": "a calculated one from the Alexandria database"}, "ground_state": {"method": "r²SCAN+rVV10", "program": "dft", "energy_above_hull_meV_per_atom": 26, "magnetic_order": "antiferromagnetic"}, "notes_on_the_results": {"notes": ["Electrons: 0.66 mₑ at 9° from c, 1.09 at 9° from the normal to the bc plane and 1.82 along b, with a harmonic mean of 1.01. Their density-of-states mass, with all bands and valleys, is 2.02 mₑ. At the edge's own wavevector, the next band of its spin lies 0.13 eV higher. Among the states within 0.1 eV of the edge, that vertical distance falls to zero.", "Holes: 0.33 mₑ along b, 0.54 at 14° from [10−1] and 2.34 at 21° from [101], with a harmonic mean of 0.57. Their density-of-states mass, with all bands and valleys, is 0.99 mₑ. At the edge's own wavevector, the next band of its spin lies 0.14 eV lower. Among the states within 0.1 eV of the edge, that vertical distance falls to about 0.02 eV.", "The magnetic cell is twice as large as the crystal's primitive cell. That folds the bands, so the next band can be the same one, brought from another wavevector.", "With a gap under 0.1 eV the masses are unsure, since a slight error in the levels could close it, or change a light mass greatly.", "The remaining notes are on the crystal's structure and ground state.", "The crystal's relaxation began in space group C2/m with 10 atoms in the primitive cell, and didn't keep that symmetry.", "Calculated moments can open a gap as narrow as this crystal's in one that is really a metal, as r²SCAN's do in TaSe₂, though a real gap may also be wider."]}, "run_times": {"this_property": ["r²SCAN+rVV10 single point with band energies, 7 runs (20 atoms, 80 k-points, spin-polarised): from 39 s (bands at 1 k-point) to 2.1 min (bands at 320 k-points) on 16 vCPUs (AMD EPYC), summing to 9.9 min.", "BoltzTraP2, band interpolation and Boltzmann transport (20 atoms, 16 bands, 616 irreducible k-points): 37 s on 4 vCPUs (AMD EPYC).", "Together these used 2.7 vCPU-hours."]}}